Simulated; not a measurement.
{"formula": "Ba2YSbO6", "space_group": "Fm-3m", "property": "point defect", "of": {"defect": "Mg on Y's site"}, "method": {"name": "r²SCAN supercell at one k-point, searched from several starting structures in PBEsol, relaxed in VASP, given its energies by single points in our DFT code, corrected for its size, and set against HSE06's band edges", "program": "VASP 6.6.1 for the supercells' structures, with our DFT code for their energies, our DFT code for the band edges and the permittivity, and pydefect 0.10.1 for the correction", "known_error": "Twenty-four acceptors' levels were 0.26 eV from measured ones on average, and mostly too deep, and localised holes were up to 0.8 eV too deep; formation energies were 0.5 eV off for Schottky and Frenkel pairs, nearly all in halides, and a like calculation of neutral oxygen vacancies was 0.8 eV off. All those tests but the oxygen vacancies' had VASP's energies for the supercells, and not our DFT code's. The cells weren't relaxed again in our DFT code, which would usually change the energies only slightly. A capture's relaxation and emission peak are more sensitive to that."}, "notes": ["The remaining notes are on the crystal's structure and ground state.", "The gap in r²SCAN is typically 20 to 30% too narrow, by our tests."], "caution": "Some of these results are doubtful; see the notes after them.", "values": {"host_band_gap_eV": 5.72, "stable_charges": null, "transition_levels": [{"charges": "+2/+1", "above_valence_band_eV": null, "below_conduction_band_eV": null}, {"charges": "+1/0", "above_valence_band_eV": null, "below_conduction_band_eV": null}, {"charges": "0/-1", "above_valence_band_eV": 0.85, "below_conduction_band_eV": 4.87, "kind": "hole localised at the defect"}], "formation_energy_with_fermi_level_at_valence_band_top_eV": {"+2": -0.43, "+1": null, "0": 0.99, "-1": 1.84}, "formation_energy_with_fermi_level_in_mid_gap_eV": -1.02, "growth_for_these_energies": {"favours_the_defect": "most", "chemical_potentials_from_elements_at_0_K_eV": {"Mg": -4.85, "Y": -9.05}, "in_equilibrium_with": ["O₂ gas at 1000 K and 1 bar", "solid Ba₄YSbO₈ (structure by analogy)", "solid MgO from the Materials Project", "solid Ba₃MgSb₂O₉ from the Materials Project"]}, "unpaired_electrons": {"+2": 1, "+1": 0, "0": 1, "-1": 0}, "capture_of_a_carrier": {"charge_before": 0, "captures": "electron", "zero_phonon_line_eV": 4.87, "relaxation_energy_eV": 1.04, "mean_phonon_energy_meV": 50, "huang_rhys_factor": 20.6, "classical_barrier_to_nonradiative_capture_eV": 3.55, "emission_peak_if_radiative_eV": 3.83, "emission_width_at_300_K_eV": 0.62}}, "structure": {"cell": {"a": 8.434}, "sites": [["Ba", "8c", 0.25, 0.25, 0.25], ["Y", "4a", 0, 0, 0], ["Sb", "4b", 0.5, 0.5, 0.5], ["O", "24e", 0.2639, 0, 0]], "relaxed_in": "r²SCAN", "starting_structure": "a calculated one from the Materials Project"}, "ground_state": {"method": "r²SCAN", "program": "our DFT code", "energy_above_hull_meV_per_atom": 0, "magnetic_order": "none"}, "notes_on_the_results": {"notes": ["Charges from +3 to −1 were calculated, in a supercell of 60 atoms whose images lie 10.3 Å apart. There, at one mean-value k-point, away from Γ, VASP relaxed 14 defect structures with PBEsol, and then, with r²SCAN, the best at each charge that the defect held. A relaxation stops, often at its first step in the second functional, once it is predicted to gain under 4 meV more in the first or 8 meV in the second, and that gain is counted. One that runs out of steps may have up to 50 meV left. The size correction (after Kumagai and Oba) uses a static permittivity of 22.", "Aligned by the mean electrostatic potential, HSE06's valence-band top lies 0.79 eV below r²SCAN's, and its conduction-band bottom 0.27 eV above r²SCAN's, whose gap is 4.67 eV with the supercell's settings. These values leave out spin–orbit coupling, which hardly changes the ground state's gap. Unless it is said below, a deep level stays put while those edges move, so its depth changes by that edge's shift.", "The formation energies and levels are from single points in our DFT code with r²SCAN, at the same k-point, on the structures that VASP relaxed: the perfect cell's and the defect's at charges of +3, +2, +1, 0 and −1, and also as the trapped hole distorts it. The elements' energies are our DFT code's too, as the chemical potentials are. The structures, the spins, the orbitals that decide which states count and the relaxation that follows a capture are VASP's. So are r²SCAN's own gap and band edges above, and the energy by which the perfect crystal traps a carrier, which therefore compares only roughly with the energies here.", "The charges' crossing (+2/−1) lies 0.76 eV above the valence-band top. At the level (0/−1) the hole is localised on a single O (one with 4 Ba, 1 Mg and 1 Sb neighbours). Its energy is taken from the orbital that it empties, in the distorted cell with that orbital filled, since r²SCAN would spread it out, and moves with the valence-band top from r²SCAN to HSE06.", "At a charge of −1, it has 6 O at 2.18 Å, where Y had 6 O at 2.23 Å. At a charge of +2, with one unpaired electron and 65% of the atoms' spin on two O, it has 6 O at 1.92 to 2.36 Å, where Y had 6 O at 2.23 Å, and lies 0.4 Å off the site, and one O atom has moved 1.7 Å off its site. At a charge of 0 the defect has the localised hole. 69% of its orbital is on one O, with 15% in all on two more O nearby. The first O's bond to Sb, of 2.01 Å, lengthens by 0.09 Å, its bond to Mg, of 2.18 Å, lengthens by 0.04 Å, and its 4 bonds to Ba, of 2.89 Å, lengthen by between 0.08 and 0.11 Å. Farther out, one O at 2.84 Å moves most, by 0.19 Å.", "At a charge of 0 the defect can capture an electron from the conduction-band bottom, which frees 4.87 eV. The atoms then move, by 2.8 amu^½ Å in mass-weighted distance, and give 1.04 eV to phonons, so the emission peaks at 3.83 eV. Of that relaxation, 0.40 eV is the correction for the cell's size, mostly for the ions' polarisation beyond it. The motion and its forces are only those within the cell. By the forces that set off that motion, the phonons' mean energy is 50 meV, and so the Huang–Rhys factor is 21. That makes the band 0.54 eV wide at half its height in the cold, and 0.62 eV at 300 K. The two states' parabolas cross 3.5 eV up, which is the classical barrier to capture without light. Any error in HSE06's gap passes into these energies. Stiff modes rule the phonons' mean energy, so the Huang–Rhys factor is a lower bound. The electron is taken from its band's edge, though by this method it first traps itself in this crystal, by 0.74 eV, which would lower the zero-phonon line by as much. In our tests in GaN, this method's emission peaks were 0.15 to 0.9 eV too low.", "The closed shell at a charge of +1 came out unstable beside a stable open one, from whose structure it wasn't started. So a lower form or spin of it may have been missed, and its energy and levels aren't settled. By this method a hole also traps itself in the perfect crystal, by 0.37 eV, so no more than the rest of its depth binds it to the defect.", "These numbers aren't settled, and are only for information. The charges that came out stable are +2, 0 and −1. With the Fermi level at the valence-band top, the formation energy came out at 0.47 eV at a charge of +1. Counted from the valence-band top, the runs put the level (+2/0) at 0.71 eV.", "O₂ is taken as no richer than at 1000 K and 1 bar, and all else is at 0 K. With the Fermi level less than 0.22 eV above the valence-band top, or less than 3.88 eV below the conduction-band bottom, its energy is below zero, so it would form until it had pushed the Fermi level back.", "Its structure at a charge of +1 isn't described here, and may differ by bonds that are broken or made. Only the nearest neighbours are listed, so longer bonds may be left out. HSE06 often makes so wide a gap too narrow, by a few tenths of an eV or, in the widest, by over 2 eV, so levels may lie further from one edge or both than is given, and one just inside the true gap may be missed. The edges' error also passes into the formation energies of charged states, and of those with a shallow or localised carrier."]}, "run_times": {"this_property": ["Our DFT code, HSE06 single point with band energies (10 atoms, 4×4×4 k-mesh, bands at 1 k-point): 16 s on 16 vCPUs (AMD EPYC).", "Our DFT code, r²SCAN single point with band energies, 2 runs (10 atoms, 5×5×5 k-mesh): 8 s (bands at 4 k-points) and 17 s (bands at 16 k-points) on 4 vCPUs (Intel Xeon).", "Our DFT code, r²SCAN DFPT Γ-point phonons, permittivity and Born charges with their ground state (10 atoms, 4×4×4 k-mesh, further k-points of its own for the field's response): 40 s on 4 vCPUs (AMD EPYC).", "pydefect, finite-size charge corrections, 20 runs: 1 to 4 s each on 4 vCPUs (AMD EPYC), summing to 43 s.", "Our DFT code, r²SCAN single point, 7 runs (60 atoms, 1 k-point): from 6 s to 57 s (spin-polarised) on 4 vCPUs (Intel Xeon), summing to 4.0 min.", "Its runs, timed or not, include those on the perfect crystal, and any on an element, but not those behind its hull of competing phases."]}}